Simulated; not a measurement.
{"material": "amorphous SiO₂/largely crystalline HfO₂ with an oxide layer of 50% B and 50% V", "family": "dipole layers between amorphous silica and largely crystalline hafnia", "design": {"dopant": "B", "codopant": "V", "share": 50}, "added_cations_1e14_per_cm2": {"B": 3.63, "V": 3.63}, "method": "Learned potentials made this structure. NEP89 quenched the two films, and PET-MAD relaxed them, and then, with every mass set to 25 u, melted the middle of the stack at 5000 K, held it at 3200 K for 4.5 ps, cooled it to 1400 K in 9 ps and then to 100 K, and relaxed it. r²SCAN at 500 eV (PAW, Γ point, dipole correction) then relaxed it for up to 12 steps, towards 0.12 eV/Å. Atoms tagged 0 stayed where the potentials put them, and those tagged 2 moved as one body. The undoped stacks' and crystalline oxides' values were calculated beforehand in the DFT code, with the same PAW files. A threshold shift is the vacuum step of a blank, which is the same stack with a layer of HfO₂, less this stack's.", "check_against_measurements": "This method missed its check: for six elements, differences between mean shifts were 0.32 V off, where 0.25 was allowed and predicting no change gives 0.44. That supports a large change's direction, and not its size. The other quantities are unchecked. No measured shift was compared for B. No measured shift was compared for V.", "limits": "There is no silicon channel, gate metal or fixed charge, and the layer was put at the interface by hand. The potentials have no explicit long-range electrostatics. PET-MAD's energies favour large dipoles more than r²SCAN's do, so it probably exaggerates differences between layers. The slab's free faces can set its gap. The melt's height is fixed by an assumed volume for each oxide, which the added thickness mostly repeats.", "note": "This is one small glass. Its step scatters from glass to glass by 0.6 to 1.2 V, depending on the layer, so only the mean of many is a prediction. A state's shares are as the DFT code divides it among the atoms, and another division would give other shares.", "zero_of_the_shifts": "The blank only adds HfO₂ to HfO₂, which should shift nothing, yet its vacuum step lies 0.26 ± 0.05 V from that of the stack with no layer, for an unknown cause. So the zero of these shifts is unsure by about that much, and those from the blank were mostly more negative than the measured ones. This layer's mean shift is negative from the blank and positive from the stack with no layer, so the calculation doesn't show which way it moves a threshold.", "threshold_shift_of_all_cells_V": {"mean": -0.164, "standard_error": 0.074, "cells": 119, "mean_from_the_stack_with_no_layer": 0.111}, "r2SCAN": {"vacuum_step_hafnia_less_silica_eV": -1.46, "slab_gap_eV": 1.969, "highest_filled_state_shares": {"Si": 0.0, "O": 0.93, "Hf": 0.05, "B": 0.0, "V": 0.01}, "lowest_empty_state_shares": {"Si": 0.0, "O": 0.26, "Hf": 0.04, "B": 0.0, "V": 0.71}, "threshold_shift_V": -0.067, "largest_force_left_eV_per_angstrom": 0.116, "dopants": {"B": {"effective_coordination_number": 2.97, "oxygen_bond_angstrom": 1.366, "share_of_its_oxygens_on_Si": 0.27, "share_of_its_oxygens_on_Hf": 0.55}, "V": {"effective_coordination_number": 3.82, "oxygen_bond_angstrom": 1.73, "share_of_its_oxygens_on_Si": 0.12, "share_of_its_oxygens_on_Hf": 0.75}}, "Si_O_Si_bridges": 45, "oxygens_on_one_Si": 6, "O_O_bonds": 0}, "structure_from_the_learned_potentials": {"cell_angstrom": [10.5, 10.5, 29.0], "elements": "Si O O O O O O O O O Si O Si O O Si Si Si O O O O Si O O O O O Si O O Si O O O Si Si O O O O O O O O Si O Si O O Si Si Si O Si Si Si Si O O Si O O Si O O O Si O O Si O O O Hf Hf Hf O O Hf Hf O O O O Hf O O O Hf O O Hf O O O Hf O O Hf Hf Hf O Hf O O O O Hf O Hf O O O Hf Hf O O O O Hf O Hf O Hf O O O O Hf O O O O O O O Hf O O O O Hf Hf B V V O O O O O O O O B O V B O V O O O O O O B", "tags": "101111111000101100001001001001001111110001001000101111111000110011000111211211111111222211121212121221211221222221112122212122121222112111211222111111111111111111111111", "positions_angstrom": [[6.634, 4.263, 11.641], [1.604, 3.578, 8.522], [8.849, 1.6, 9.671], [0.864, 2.644, 10.756], [7.337, 5.675, 12.018], [8.111, 9.607, 9.621], [7.21, 0.529, 11.591], [5.846, 4.558, 10.22], [5.542, 9.32, 10.37], [5.848, 6.997, 8.885], [1.526, 3.075, 6.989], [8.261, 9.441, 5.258], [8.373, 1.646, 11.239], [1.726, 1.472, 6.923], [9.68, 6.918, 11.804], [0.433, 6.735, 10.805], [8.939, 3.014, 5.904], [4.393, 4.19, 6.931], [9.164, 0.213, 7.381], [5.529, 4.785, 5.872], [3.808, 0.72, 10.478], [5.599, 0.946, 6.086], [9.341, 0.075, 5.763], [7.156, 2.582, 16.033], [7.541, 5.536, 7.442], [2.897, 3.779, 6.325], [3.956, 2.353, 12.408], [0.413, 10.182, 5.501], [8.28, 0.438, 8.701], [1.734, 6.865, 11.76], [4.138, 5.215, 8.164], [7.196, 8.347, 5.89], [0.384, 5.263, 10.106], [7.44, 8.299, 11.775], [0.731, 0.022, 10.066], [0.664, 1.13, 11.268], [1.387, 9.214, 9.348], [4.903, 0.783, 18.94], [1.435, 9.415, 7.741], [3.192, 10.084, 5.853], [8.231, 4.339, 5.2], [9.717, 1.185, 12.031], [5.116, 2.912, 7.626], [6.744, 0.899, 8.416], [8.258, 6.718, 9.723], [7.1, 5.345, 5.882], [7.702, 2.66, 6.927], [7.386, 6.855, 8.386], [2.917, 8.926, 9.818], [7.171, 6.848, 5.202], [1.405, 3.993, 10.088], [4.975, 5.751, 9.476], [3.452, 0.85, 12.072], [7.782, 3.119, 11.489], [4.218, 9.883, 9.658], [8.141, 6.898, 11.347], [7.047, 9.571, 10.858], [1.708, 10.411, 6.485], [7.702, 8.119, 7.419], [9.097, 1.572, 5.112], [3.812, 7.003, 14.653], [5.736, 3.782, 12.907], [4.488, 10.1, 8.082], [6.295, 1.896, 7.224], [0.507, 7.9, 9.681], [1.847, 0.748, 12.296], [5.653, 8.899, 5.908], [4.717, 10.113, 6.473], [10.487, 3.394, 6.415], [2.636, 4.506, 11.073], [3.064, 5.958, 11.735], [4.143, 6.474, 10.655], [4.634, 5.943, 23.888], [1.052, 6.172, 20.222], [6.934, 7.565, 19.295], [6.073, 9.446, 22.361], [8.53, 9.589, 16.925], [6.184, 5.748, 20.246], [3.609, 2.667, 20.055], [5.173, 10.434, 14.729], [3.067, 7.359, 19.941], [0.768, 3.598, 15.942], [8.834, 1.599, 19.791], [7.109, 3.996, 18.554], [2.192, 5.945, 23.837], [0.822, 2.445, 22.356], [9.885, 9.444, 23.888], [4.958, 0.696, 22.07], [0.351, 9.368, 20.136], [5.07, 4.132, 19.48], [8.868, 4.839, 16.472], [10.207, 7.695, 22.073], [7.018, 0.863, 19.701], [4.959, 7.694, 22.074], [4.888, 4.267, 17.33], [10.208, 4.196, 22.072], [0.049, 0.718, 19.334], [2.192, 2.445, 23.829], [4.174, 10.25, 13.02], [8.738, 4.193, 23.465], [6.076, 2.444, 22.366], [8.474, 4.452, 19.916], [9.885, 5.944, 23.888], [0.012, 7.625, 18.941], [10.335, 8.298, 16.817], [4.958, 4.193, 22.074], [2.234, 0.692, 21.874], [6.185, 2.56, 20.336], [0.824, 5.946, 22.362], [2.192, 9.448, 23.834], [3.486, 4.192, 23.462], [7.443, 2.447, 23.844], [7.486, 4.19, 21.881], [9.978, 0.336, 17.499], [1.632, 4.116, 19.649], [6.926, 4.431, 16.612], [7.486, 0.7, 21.881], [3.448, 5.332, 19.634], [7.485, 7.694, 21.88], [4.633, 9.444, 23.885], [3.486, 0.693, 23.459], [0.953, 2.32, 20.333], [6.072, 5.943, 22.364], [7.363, 0.836, 17.669], [3.487, 7.693, 23.463], [7.443, 9.448, 23.834], [6.44, 9.436, 20.167], [2.236, 4.196, 21.875], [8.636, 8.686, 18.696], [8.738, 7.694, 23.464], [9.886, 2.443, 23.885], [10.207, 0.694, 22.07], [7.164, 0.233, 15.471], [0.126, 6.254, 14.871], [4.634, 2.442, 23.888], [6.689, 5.803, 15.048], [4.114, 10.205, 16.323], [4.584, 9.475, 18.12], [7.443, 5.946, 23.836], [6.837, 6.457, 17.429], [0.628, 5.923, 17.527], [2.236, 7.694, 21.879], [0.823, 9.445, 22.36], [8.739, 0.694, 23.464], [4.984, 2.665, 13.246], [10.478, 5.138, 16.227], [3.331, 0.871, 19.964], [3.073, 3.921, 15.775], [2.466, 7.805, 15.06], [10.162, 4.085, 19.152], [3.691, 6.174, 13.248], [5.128, 8.042, 14.823], [7.971, 8.107, 15.453], [6.395, 8.868, 17.403], [3.575, 9.544, 20.121], [4.013, 4.716, 16.355], [2.136, 3.386, 17.876], [6.591, 7.283, 15.853], [2.009, 3.558, 16.568], [8.762, 6.39, 19.586], [0.678, 7.907, 15.294], [0.103, 8.926, 14.248], [4.169, 5.99, 15.902], [2.199, 0.7, 18.789], [2.007, 7.99, 18.496], [5.216, 1.883, 14.333], [4.814, 7.602, 18.941], [7.197, 1.301, 16.374]]}, "structure_after_r2SCAN": {"cell_angstrom": [10.5, 10.5, 29.0], "elements": "Si O O O O O O O O O Si O Si O O Si Si Si O O O O Si O O O O O Si O O Si O O O Si Si O O O O O O O O Si O Si O O Si Si Si O Si Si Si Si O O Si O O Si O O O Si O O Si O O O Hf Hf Hf O O Hf Hf O O O O Hf O O O Hf O O Hf O O O Hf O O Hf Hf Hf O Hf O O O O Hf O Hf O O O Hf Hf O O O O Hf O Hf O Hf O O O O Hf O O O O O O O Hf O O O O Hf Hf B V V O O O O O O O O B O V B O V O O O O O O B", "tags": "101111111000101100001001001001001111110001001000101111111000110011000111211211111111222211121212121221211221222221112122212122121222112111211222111111111111111111111111", "positions_angstrom": [[6.651, 4.263, 11.59], [1.604, 3.578, 8.522], [8.841, 1.591, 9.679], [0.831, 2.64, 10.75], [7.362, 5.663, 11.98], [8.112, 9.6, 9.609], [7.201, 0.509, 11.588], [5.868, 4.56, 10.173], [5.527, 9.337, 10.358], [5.848, 6.997, 8.885], [1.526, 3.075, 6.989], [8.261, 9.441, 5.258], [8.366, 1.631, 11.246], [1.726, 1.472, 6.923], [9.687, 6.936, 11.79], [0.434, 6.73, 10.789], [8.939, 3.014, 5.904], [4.393, 4.19, 6.931], [9.164, 0.213, 7.381], [5.529, 4.785, 5.872], [3.808, 0.797, 10.412], [5.599, 0.946, 6.086], [9.341, 0.075, 5.763], [7.586, 2.406, 15.576], [7.541, 5.536, 7.442], [2.897, 3.779, 6.325], [3.878, 2.352, 12.454], [0.413, 10.182, 5.501], [8.28, 0.438, 8.701], [1.751, 6.843, 11.72], [4.138, 5.215, 8.164], [7.196, 8.347, 5.89], [0.365, 5.251, 10.108], [7.421, 8.291, 11.751], [0.684, 0.022, 10.037], [0.64, 1.12, 11.249], [1.374, 9.22, 9.345], [5.138, 0.786, 18.481], [1.435, 9.415, 7.741], [3.192, 10.084, 5.853], [8.231, 4.339, 5.2], [9.707, 1.167, 12.035], [5.116, 2.912, 7.626], [6.744, 0.899, 8.416], [8.273, 6.726, 9.709], [7.1, 5.345, 5.882], [7.702, 2.66, 6.927], [7.386, 6.855, 8.386], [2.9, 8.976, 9.848], [7.171, 6.848, 5.202], [1.383, 3.98, 10.078], [4.984, 5.745, 9.449], [3.434, 0.862, 12.009], [7.794, 3.112, 11.473], [4.206, 9.918, 9.653], [8.151, 6.902, 11.33], [7.036, 9.562, 10.829], [1.708, 10.411, 6.485], [7.702, 8.119, 7.419], [9.097, 1.572, 5.112], [4.027, 7.064, 14.4], [5.706, 3.778, 12.803], [4.488, 10.1, 8.082], [6.295, 1.896, 7.224], [0.514, 7.892, 9.665], [1.839, 0.726, 12.247], [5.653, 8.899, 5.908], [4.717, 10.113, 6.473], [10.487, 3.394, 6.415], [2.638, 4.478, 11.021], [3.071, 5.928, 11.658], [4.111, 6.481, 10.57], [4.87, 5.836, 23.312], [1.318, 6.018, 19.667], [7.29, 7.34, 18.775], [6.309, 9.339, 21.786], [8.833, 9.4, 16.367], [6.404, 5.634, 19.701], [3.828, 2.604, 19.52], [5.446, 10.301, 14.366], [3.348, 7.267, 19.366], [1.212, 3.603, 15.283], [9.101, 1.678, 19.267], [7.468, 3.845, 18.02], [2.428, 5.838, 23.261], [1.058, 2.338, 21.78], [10.121, 9.338, 23.312], [5.194, 0.589, 21.494], [0.582, 9.3, 19.584], [5.364, 4.063, 18.919], [9.178, 4.707, 15.509], [10.443, 7.588, 21.498], [7.311, 0.837, 19.169], [5.195, 7.587, 21.499], [5.256, 4.257, 16.818], [10.444, 4.089, 21.496], [0.312, 0.641, 18.793], [2.428, 2.338, 23.254], [4.207, 10.207, 12.833], [8.974, 4.086, 22.889], [6.312, 2.338, 21.791], [8.885, 4.138, 19.364], [10.121, 5.837, 23.312], [0.268, 7.437, 18.408], [10.616, 8.238, 16.273], [5.194, 4.087, 21.498], [2.47, 0.586, 21.299], [6.433, 2.488, 19.782], [1.06, 5.839, 21.786], [2.428, 9.342, 23.259], [3.722, 4.085, 22.886], [7.679, 2.341, 23.268], [7.722, 4.083, 21.305], [10.157, 0.248, 17.008], [1.957, 4.008, 19.054], [7.312, 4.282, 16.083], [7.722, 0.593, 21.305], [3.73, 5.244, 19.056], [7.721, 7.588, 21.304], [4.869, 9.337, 23.31], [3.722, 0.586, 22.884], [1.218, 2.237, 19.774], [6.308, 5.837, 21.788], [7.541, 0.609, 17.177], [3.723, 7.586, 22.888], [7.679, 9.341, 23.259], [6.704, 9.364, 19.479], [2.472, 4.089, 21.3], [8.94, 8.468, 18.151], [8.974, 7.587, 22.888], [10.122, 2.336, 23.309], [10.443, 0.587, 21.494], [7.524, 0.067, 14.96], [0.597, 6.273, 14.266], [4.87, 2.335, 23.313], [6.685, 5.658, 14.681], [4.513, 10.11, 16.012], [5.097, 9.396, 17.764], [7.679, 5.839, 23.261], [7.322, 6.265, 16.964], [0.736, 5.836, 16.922], [2.472, 7.587, 21.304], [1.059, 9.338, 21.784], [8.975, 0.587, 22.889], [5.016, 2.628, 13.153], [10.8, 5.076, 15.521], [3.562, 0.822, 19.389], [3.524, 3.962, 15.201], [2.753, 8.017, 14.683], [10.521, 3.947, 18.452], [3.789, 6.111, 13.112], [5.407, 7.994, 14.406], [8.295, 7.844, 14.894], [6.765, 8.608, 16.804], [3.844, 9.449, 19.528], [4.352, 4.782, 15.919], [2.526, 3.376, 17.258], [6.886, 7.176, 15.434], [2.433, 3.569, 15.943], [9.051, 6.143, 19.146], [0.97, 7.952, 14.755], [0.346, 8.986, 13.745], [4.285, 6.127, 15.723], [2.419, 0.656, 18.221], [2.213, 7.822, 17.966], [5.442, 1.771, 14.113], [5.131, 7.476, 18.417], [7.532, 1.124, 15.873]]}, "run_times": ["melt and quench of 2 cells with the learned potential PET-MAD, 64 runs (168 atoms): 3,073 to 8,856 s each on 4 vCPUs (AMD EPYC, Intel Xeon).", "r²SCAN relaxation, 128 runs (168 atoms): 133 to 904 s each on 16 vCPUs (AMD EPYC, Intel Xeon).", "HSE06 single point, 4 runs (168 atoms): 426 to 1,150 s each on 16 vCPUs (AMD EPYC, Intel Xeon)."]}